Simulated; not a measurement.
{"formula": "Ba3Cu2Sb4", "space_group": "C2/m", "property": "relaxed structure and formation energy", "method": {"name": "r²SCAN+rVV10", "program": "dft"}, "notes": ["A learned potential took the relaxation's first steps, and DFT finished it. No distortion of lower symmetry was looked for, except any that an order of spins or orbitals brings, so the crystal may be unstable against one.", "The values with spin–orbit coupling rest on a further run, with no atom moved. All the others leave it out.", "The hull is built from a list of measured and predicted phases of these elements, in the same method. Most of those were relaxed by a learned potential and then loosely by DFT, which in a few left the potential's cell as it was.", "In our tests the cohesive energies of 22 transition metals missed by 0.4 eV per atom on average, and a compound carries its elements' errors in proportion.", "A label such as Ba1 counts that element's sites, in the structure's order.", "The formation energy is relative to bcc Ba, fcc Cu and rhombohedral Sb.", "Our list of phases has no other structure of this formula, so none was compared.", "Its two gaps alone don't show whether spin–orbit coupling has inverted the bands."], "caution": "Some of these results are doubtful; see the notes after them.", "structure": {"cell": {"a": 12.873, "b": 4.611, "c": 9.742, "beta": 101.92}, "sites": [["Ba", "2a", 0, 0, 0], ["Ba", "4i", 0.3576, 0, 0.3426], ["Cu", "4i", 0.3752, 0, 0.7212], ["Sb", "4i", 0.0839, 0, 0.3633], ["Sb", "4i", 0.2812, 0, 0.926]], "relaxed_in": "r²SCAN+rVV10", "before_relaxation": {"source": "a calculated one from the Alexandria database", "space_group": "C2/m", "cell": {"a": 13.017, "b": 4.673, "c": 9.835, "beta": 101.49}, "sites": [["Ba", "2a", 0, 0, 0], ["Ba", "4i", 0.3542, 0, 0.3409], ["Cu", "4i", 0.3776, 0, 0.7189], ["Sb", "4i", 0.0808, 0, 0.365], ["Sb", "4i", 0.2828, 0, 0.9257]]}}, "values": {"formation_energy_eV_per_atom": -0.828, "energy_above_hull_meV_per_atom": 38, "cohesive_energy_eV_per_atom": 3.73, "band_gap_eV": 0.0, "states_at_fermi_level_per_eV_per_atom": 0.009, "unenhanced_sommerfeld_coefficient_mJ_per_K2_per_mol_of_atoms": 0.02, "density_g_per_cm3": 6.02, "volume_Å3_per_atom": 31.43, "magnetic_order": "none", "formation_energy_with_spin_orbit_eV_per_atom": -0.83, "band_gap_with_spin_orbit_eV": 0.12, "dimensions_of_bonding": 3, "is_polar": false, "nearest_neighbours_Å": {"Cu–Sb": 2.54, "Ba–Sb": 3.48}, "neighbours": {"Ba1": "8 Sb (2 at 3.48, 4 at 3.60 and 2 at 3.83 Å) and 4 Cu at 3.67 Å", "Ba2": "8 Sb at 3.57 to 3.97 Å, 4 Cu (1 at 3.62, 1 at 3.65 and 2 at 3.73 Å) and 1 Ba at 4.27 Å", "Cu": "3 Sb at 2.54 Å and 6 Ba at 3.62 to 3.73 Å", "Sb1": "2 Cu at 2.54 Å (130° apart) and 6 Ba at 3.48 to 3.69 Å", "Sb2": "1 Cu at 2.54 Å, 2 Sb at 2.92 Å and 6 Ba at 3.60 to 3.97 Å"}, "lowest_mixture_of_other_formulas": [{"formula": "BaCuSb", "space_group": "P6_3/mmc", "share_of_atoms": 0.444, "formation_energy_eV_per_atom": -0.837, "structure_is_from": "the Materials Project"}, {"formula": "Ba2Sb3", "space_group": "P2_1/c", "share_of_atoms": 0.37, "formation_energy_eV_per_atom": -1.057, "structure_is_from": "the Materials Project"}, {"formula": "BaCu2Sb2", "space_group": "P4/nmm", "share_of_atoms": 0.185, "formation_energy_eV_per_atom": -0.557, "structure_is_from": "the Materials Project"}], "energy_above_that_mixture_meV_per_atom": 38}, "notes_on_the_results": {"notes": ["The states at the Fermi level are averaged over about 0.1 eV. The mesh of k-points doesn't resolve so few, so they and the Sommerfeld coefficient are only rough.", "The relaxed crystal is itself among the listed phases, one from Alexandria.", "No moments survive from a start with parallel spins.", "Any gap is under 0.05 eV, as the valence and conduction bands touch or nearly do.", "Its bands, in r²SCAN+rVV10, touch or overlap only slightly, and that functional can close a real gap."], "on_the_method": {"known_error": "On compounds with a large volume per atom in our tests, it missed measured formation enthalpies by 0.06 eV per atom and volumes by 1.7% on average. Its competing phases and elements may have used any of our builds. Put on one zero, their energies agreed within 0.13 meV per atom in nine of ten, but about one magnetic run in fifty ended in another state."}}, "run_times": {"relaxation_and_ground_state": ["The learned potential PET-MAD, first guess at the structure, which DFT may not use (9 atoms): 12 s on 4 vCPUs (Intel Xeon).", "r²SCAN+rVV10 single point, 3 runs (9 atoms): from 12 s (48 k-points, light settings) to 21 s (48 k-points, spin-polarised, light settings) on 4 vCPUs (AMD EPYC), summing to 50 s.", "r²SCAN+rVV10 single point, 3 runs (9 atoms): from 11 s (162 k-points) to 15 s (384 k-points) on 16 vCPUs (AMD EPYC), summing to 39 s.", "r²SCAN+rVV10 relaxation, 2 runs (9 atoms): 14 s (81 k-points, 6 steps) and 25 s (384 k-points, 4 steps) on 16 vCPUs (AMD EPYC).", "r²SCAN+rVV10 single point with band energies, 3 runs (9 atoms, 108 k-points): from 9 s (bands at 50 k-points) to 14 s (bands at 154 k-points) on 16 vCPUs (AMD EPYC), summing to 34 s.", "r²SCAN+rVV10 single point with density of states (9 atoms, 81 k-points, 648-point k-mesh for the density of states): 18 s on 16 vCPUs (AMD EPYC).", "r²SCAN+rVV10+SOC single point with density of states (9 atoms, 81 k-points, 648-point k-mesh for the density of states): 2.6 min on 16 vCPUs (AMD EPYC).", "r²SCAN+rVV10+SOC single point with band energies, 2 runs (9 atoms, 81 k-points): 38 s (bands at 12 k-points) and 76 s (with a search for the band edges over many further k-points) on 16 vCPUs.", "Together these used 1.9 vCPU-hours."]}}